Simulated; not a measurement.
{"formula": "C8H10Br2", "space_group": "C2/c", "property": "refractive index and optical absorption", "method": {"name": "r²SCAN+rVV10 by independent particles, moved to HSE06's gap, without excitons, local fields, phonons or spin–orbit coupling", "program": "dft", "known_error": "In our tests on three crystals of molecules or rare-gas atoms the refractive index was 6 to 9% too high, partly because their relaxed cells are denser than the measured ones."}, "notes": ["Local fields, which are strong in a molecule or a molecular ion, would lower the index most along its bonds, and can halve the birefringence.", "The onsets rest on HSE06's gap, which is too narrow in such crystals, and leave out excitons, which lower a real edge and so take back much of that error, or reverse it. In our two tests, that gap lay 0.3 and 0.4 eV above the measured edge of absorption.", "Coordinates of k are in the reciprocal axes of the conventional cell.", "The remaining notes are on the crystal's structure and ground state.", "In a crystal of molecules, the gap in r²SCAN+rVV10 was typically 35 to 45% narrower than by G₀W₀ in our tests."], "values": {"refractive_index_at_long_wavelengths": 1.78, "electronic_permittivity": 3.18, "refractive_index_at_589_nm": 1.82, "refractive_index_at_589_nm_by_polarisation": {"along b": 1.73, "along c": 1.76, "perpendicular to the bc plane": 1.95}, "birefringence_at_long_wavelengths": 0.194, "birefringence_at_589_nm": 0.22, "abbe_number": 34, "onset_of_direct_absorption_at_1_per_μm_eV": 5.17, "onset_above_band_gap_eV": 0.02, "onset_of_direct_absorption_at_10_per_μm_eV": 5.21, "direct_absorption_at_589_nm_per_μm": 0, "efficiency_of_an_ideal_solar_cell_0.5_μm_thick_by_direct_absorption_percent": 0.0}, "structure": {"cell": {"a": 18.953, "b": 4.45, "c": 12.463, "beta": 128.63}, "sites": [["C", "8f", 0.0093, 0.1944, 0.1233], ["C", "8f", 0.0661, -0.0004, 0.9061], ["C", "8f", 0.088, 0.2562, 0.2444], ["C", "8f", 0.1289, 0.163, 0.3873], ["H", "8f", 0.0041, 0.2942, 0.4671], ["H", "8f", 0.0413, 0.2086, 0.8479], ["H", "8f", 0.1078, 0.0641, 1.0144], ["H", "8f", 0.1566, 0.3626, 0.4534], ["H", "8f", 0.1872, 0.0188, 0.4257], ["Br", "8f", 0.1713, 0.5057, 0.2428]], "relaxed_in": "r²SCAN+rVV10", "starting_structure": "a measured one from the Crystallography Open Database"}, "ground_state": {"method": "r²SCAN+rVV10", "program": "dft", "energy_above_hull_meV_per_atom": 158, "magnetic_order": "none"}, "notes_on_the_results": {"notes": ["Every transition is moved up by 0.94 eV, which makes the least direct gap 5.17 eV, as in HSE06. The band gap in HSE06 is 5.14 eV, and without phonons nothing is absorbed between the two.", "The transition across r²SCAN+rVV10's least direct gap, at a point near k = (0.67, 0.44, −0.67), is weak: its Kane energy 2|p|²/m is 0.95 eV, as a mean over polarisations. The first transition at that point whose mean Kane energy is 1 eV or more lies 0.43 eV higher. But absorption is strong just above that gap, so the transition across the least direct gap doesn't describe the edge.", "Some polarisation reaches 1 per μm at 5.17 eV, and at 5.33 eV all of them do, a spread of 0.16 eV. The first polarisation lies nearly perpendicular to the bc plane and the last at 7° from c, 89° apart.", "Up to 12 eV, the mean ε₂, smoothed by 0.1 eV, has peaks of 3.3 at 5.9 eV, 3.5 at 8.4 eV and 2.9 at 9.2 eV.", "The remaining notes are on the crystal's structure and ground state.", "Its volume ends 8% smaller than in the measured structure from which it began. The calculation leaves out thermal and zero-point expansion."]}, "run_times": {"this_property": ["HSE06 single point with band energies (40 atoms, 24 k-points, bands at 6 k-points): 17 s on 16 vCPUs (AMD EPYC).", "r²SCAN+rVV10 single point with independent-particle optics (40 atoms, 48 k-points, 155 bands, k·p interpolation between the k-points): 22 s on 16 vCPUs (AMD EPYC).", "r²SCAN+rVV10 single point with independent-particle optics (40 atoms, 48 k-points, 1 k-point for the optics, 62 empty bands): 15 s on 16 vCPUs (AMD EPYC).", "Together these used 14 vCPU-minutes."]}}